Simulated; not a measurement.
{"formula": "C2H3MnN9O", "space_group": "P2_1/c", "property": "altermagnetism and spin splitting", "method": {"name": "r²SCAN+rVV10", "program": "dft", "known_error": "Its classing of a given order agreed with a second analysis for all 137 antiferromagnets in our tests, and r²SCAN overstated the largest splitting by 40% in the one metal that we set against photoemission (Yang et al., arXiv:2405.12575)."}, "notes": ["The remaining notes are on the crystal's structure and ground state.", "Without a U, the gap in r²SCAN+rVV10 of a compound with moments on an open d shell can be several times too narrow.", "r²SCAN+rVV10 can choose the wrong magnetic order, or give one to a crystal that really has none."], "caution": "The crystal's structure or ground state is in some doubt; see the notes after the results.", "structure": {"cell": {"a": 6.246, "b": 9.622, "c": 11.51, "beta": 115.73}, "sites": [["Mn", "4e", 0.1645, 0.1639, 0.1299], ["C", "4e", 0.1598, 0.5576, 0.9373], ["C", "4e", 0.3157, 0.725, 0.1092], ["O", "4e", 0.3335, 0.1828, 0.0006], ["N", "4e", 0.0113, 0.1334, 0.6532], ["N", "4e", 0.028, 0.0621, 0.2664], ["N", "4e", 0.0886, 0.0543, 0.7601], ["N", "4e", 0.1805, 0.6653, 0.5505], ["N", "4e", 0.1874, 0.0643, 0.3907], ["N", "4e", 0.2907, 0.5937, 0.0626], ["N", "4e", 0.272, 0.5615, 0.6366], ["N", "4e", 0.4484, 0.6064, 0.7396], ["N", "4e", 0.4855, 0.7412, 0.7258], ["H", "4e", 0.264, 0.1231, 0.9235], ["H", "4e", 0.3008, 0.2223, 0.4632], ["H", "4e", 0.3933, 0.5178, 0.1253]], "relaxed_in": "r²SCAN+rVV10", "starting_structure": "a measured one from the Crystallography Open Database"}, "values": {"is_altermagnet": true, "largest_spin_moment_within_a_sphere_μB": 4.2, "wave_type": "d", "mean_splitting_in_the_top_1_eV_of_filled_states_eV": 0.011, "mean_splitting_in_the_bottom_1_eV_of_empty_states_eV": 0.014, "largest_splitting_in_those_filled_states_eV": 0.096, "is_clearly_below_other_sorts_of_order": true, "best_other_order_less_best_altermagnet_meV_per_magnetic_atom": 1.0}, "ground_state": {"method": "r²SCAN+rVV10", "program": "dft", "energy_above_hull_meV_per_atom": 230, "magnetic_order": "antiferromagnetic"}, "notes_on_the_results": {"notes": ["In the calculated order, spins are parallel out to 4.22 Å, and opposed in all of the Mn–Mn pairs at 5.99 Å and in all at 6.19 Å. The real crystal's pattern can be another.", "It is an altermagnet, of d-wave type. No translation or inversion takes one spin's atoms to the other's, but a twofold screw rotation does. So the two spins' bands are split, with a sign that changes across two surfaces through Γ. Of the orders that were searched, the best that isn't an altermagnet lies 1 meV per Mn higher. That compares the best order of each sort on the structure and k-points of the search's rougher runs, and so leaves out what each gains by relaxing. An order that alternates from cell to cell is no altermagnet. For each of the 7 distinct ways to double the cell, the one that is most like this order was also run, with no atom moved from this order's own relaxed structure. The lowest of those, which alternates across the (100) planes, lies 2.1 meV per Mn higher. The energy that is given for the best other order counts the lowest of the doubled cells too.", "The splittings leave out spin–orbit coupling, and are between each band and the same band of the other spin at its k-point. A mean splitting is over a mesh of 251 k-points that is skewed to keep off the planes where symmetry allows no splitting. The largest splitting found in the top 1 eV of the filled states is 0.096 eV, between −0.76 and −0.67 eV from the valence top, at a point near k = (0.31, 0.17, −0.56). Bands are paired in order of energy, which understates a splitting where they cross. Here k is in the reciprocal axes of the conventional cell.", "The remaining notes are on the crystal's structure and ground state.", "Its volume ends 5% smaller than in the measured structure from which it began."]}, "run_times": {"this_property": ["r²SCAN+rVV10 single point with band energies (64 atoms, 60 k-points, bands at 125 k-points, spin-polarised): 69 s on 16 vCPUs (AMD EPYC).", "r²SCAN+rVV10 single point, 8 runs (spin-polarised): from 31 s (64 atoms, 32 k-points) to 89 s (128 atoms, 16 k-points) on 16 vCPUs (AMD EPYC), summing to 7.8 min.", "Together these used 2.4 vCPU-hours."]}}